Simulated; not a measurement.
{"material": "amorphous Ba₀.₈Zr₀.₂O₁.₂ on monolayer WSe₂", "family": "amorphous insulators on monolayer channels", "design": {"channel": "WSe2", "host": "Ba", "guest": "Zr", "share": 0.2, "nitrogen": 0}, "what": "one periodic stack of partly crystallised Ba₀.₈Zr₀.₂O₁.₂ and monolayer WSe₂, with two interfaces", "formula": "Ba40W12Zr10H8O64Se24", "method": "A stack is periodic, with one perfect trigonal prismatic sheet of 12 formula units between the two faces of a film of the insulator. The film was melted and quenched alone by the learned potential PET-MAD, with every mass set to 25 u, and four hydrogens on each face, which extra anions balance (two H₂O in an oxide). Restraints kept it within 21 Å, the anions apart, and each hydrogen on an anion near its face. That potential, with D3's dispersion, laid the sheet on the film and set the stack's height. Then r²SCAN+rVV10 relaxed its atoms for up to about eight steps at Γ, and r²SCAN at one other k-point lined up the sheet and the film's middle by the potentials at their atoms. The insulator's edges are medians over 6 cells of the glass alone, which PET-MAD quenched and r²SCAN relaxed. They are from PBE0 with 1/ε∞ of exact exchange, in one snapshot of PET-MAD's zero-point and 300 K vibrations. The sheet is cut from the 2H crystal, as r²SCAN+rVV10 relaxes that. Its edges are the free sheet's in HSE06, each moved as spin–orbit coupling moves r²SCAN's. The code is our DFT code, but for the crystal, the spin–orbit shifts and the glass's ε∞, which are VASP's.", "check_against_measurements": {"summary": "This method failed its check, against 20 barriers for holes by photoemission on MoS₂ and WS₂ of one or more layers. A change of insulator was 1.31 eV off (root mean square), where 0.5 was allowed and predicting no change gives 1.28. The values were 1.0 eV off, and the worst, one each of TiO₂ and ZnO, 2.5 eV. Three changes of channel on silica were 0.95 eV off, against 0.57. Six conduction edges by internal photoemission were from 0.4 eV too low to 1.4 eV too high. These figures are from before hydrogen was tethered to the anions in the melt. The channel's gap, which the barrier for electrons subtracts, is unchecked, as are the density, the permittivity and the bonds.", "properties": {}}, "caveats": ["The barriers rest on the dipoles of the film's faces, which the potential and the assumed amount of hydrogen set, and the standard errors leave that out. The potential feels no long-range field, and nothing keeps a film unpolarised. So a stack's barriers are for the film's middle, between faces whose own can differ by 2 eV. An insulator that is grown on a sheet may meet it quite differently, and its screening of the sheet's gap isn't included.", "A stack has a gap if r²SCAN gives it over 0.3 eV at its one k-point. The others are averaged in, and the mean is unsound if they are the majority.", "By our own rule, a cell is partly crystallised if its cations' strongest Bragg peak is over half a perfect crystal's. Glassy ones have 0.15 to 0.4 of it, and some lie between.", "The hybrid's gaps of these glasses can miss those of real films by about 2 eV either way. Silica's is 9.9 eV against a measured 8.9 (Afanas'ev and Stesmans, 2000).", "The quick quench leaves defects in some films, such as molecules of water, or silicon with under four anions."], "this_stack": {"electron_barrier_ev": 2.989, "hole_barrier_ev": -0.546, "r2scan_gap_at_one_k_point_ev": 0.092}, "mean_of_all_stacks": {"electron_barrier_ev": 2.661, "hole_barrier_ev": -0.219, "percent_with_a_gap": 62.5}, "partly_crystallised": true, "strongest_bragg_peak_of_the_cations": 0.572, "closest_pair_across_without_hydrogen": {"atoms": "Se–O", "angstrom": 3.23}, "hydrogens_on_no_anion": 0, "oxygens_with_two_or_more_hydrogens": 0, "quench_ps": 14.7, "structure_from_learned_potential": {"lattice_angstrom": [[11.424, 0.0, 0.0], [-5.712, 9.894, 0.0], [0.0, 0.0, 28.13]], "sites_fractional": [["W", 0.1495, 0.635, 0.0511], ["Se", 0.8168, 0.3026, 0.9925], ["Se", 0.8163, 0.3021, 0.1103], ["W", 0.3149, 0.9665, 0.0503], ["Se", 0.9831, 0.6347, 0.9918], ["Se", 0.9829, 0.6353, 0.1103], ["W", 0.15, 0.1345, 0.0501], ["Se", 0.816, 0.8002, 0.9922], ["Se", 0.8162, 0.8005, 0.1103], ["W", 0.3165, 0.4695, 0.0505], ["Se", 0.9813, 0.135, 0.993], ["Se", 0.9843, 0.1349, 0.1092], ["W", 0.4809, 0.8, 0.0515], ["Se", 0.1491, 0.4687, 0.9917], ["Se", 0.1505, 0.4686, 0.1104], ["W", 0.4843, 0.3025, 0.0503], ["Se", 0.1488, 0.9672, 0.991], ["Se", 0.1489, 0.9686, 0.1088], ["W", 0.6492, 0.6342, 0.051], ["Se", 0.3177, 0.3027, 0.9916], ["Se", 0.3158, 0.3011, 0.1084], ["W", 0.8157, 0.9665, 0.0517], ["Se", 0.4836, 0.6356, 0.9916], ["Se", 0.4824, 0.6342, 0.1101], ["W", 0.6497, 0.1349, 0.0513], ["Se", 0.3158, 0.8002, 0.9913], ["Se", 0.3151, 0.8019, 0.1103], ["W", 0.816, 0.4694, 0.0511], ["Se", 0.4835, 0.134, 0.9914], ["Se", 0.4807, 0.1336, 0.1085], ["W", 0.9827, 0.8008, 0.0508], ["Se", 0.6503, 0.4691, 0.9911], ["Se", 0.6485, 0.4673, 0.11], ["W", 0.9837, 0.3032, 0.0514], ["Se", 0.6484, 0.9654, 0.9939], ["Se", 0.6491, 0.9681, 0.1107], ["O", 0.1893, 0.471, 0.3623], ["Ba", 0.2021, 0.0858, 0.2934], ["O", 0.1144, 0.2778, 0.6773], ["Ba", 0.5868, 0.3676, 0.3451], ["O", 0.0506, 0.1817, 0.3459], ["O", 0.8663, 0.8166, 0.4767], ["O", 0.9338, 0.949, 0.7956], ["O", 0.3812, 0.8525, 0.343], ["Zr", 0.2405, 0.7874, 0.6989], ["O", 0.7398, 0.3419, 0.7483], ["O", 0.6784, 0.9621, 0.3593], ["Ba", 0.7174, 0.2128, 0.5879], ["Ba", 0.3914, 0.3408, 0.8417], ["O", 0.0558, 0.7342, 0.5669], ["O", 0.9929, 0.3819, 0.602], ["O", 0.9801, 0.235, 0.2234], ["Ba", 0.3529, 0.9011, 0.551], ["Zr", 0.0174, 0.1073, 0.84], ["Ba", 0.0755, 0.9558, 0.5229], ["O", 0.3998, 0.2224, 0.7601], ["O", 0.4124, 0.6299, 0.262], ["Ba", 0.9026, 0.3116, 0.3823], ["Zr", 0.6355, 0.9912, 0.436], ["O", 0.8316, 0.1081, 0.446], ["O", 0.5584, 0.2915, 0.6368], ["Ba", 0.964, 0.82, 0.6452], ["Ba", 0.3979, 0.0379, 0.8173], ["O", 0.3384, 0.3327, 0.3328], ["O", 0.6072, 0.2408, 0.8533], ["Zr", 0.9742, 0.5506, 0.5975], ["Ba", 0.6446, 0.4824, 0.7017], ["O", 0.887, 0.9767, 0.6862], ["Ba", 0.9662, 0.4097, 0.7026], ["O", 0.2727, 0.3719, 0.5379], ["O", 0.5533, 0.901, 0.8331], ["Zr", 0.9476, 0.1276, 0.6391], ["O", 0.9292, 0.5092, 0.8316], ["Ba", 0.4835, 0.6859, 0.3504], ["O", 0.1702, 0.0248, 0.8571], ["O", 0.7937, 0.1606, 0.673], ["Ba", 0.6468, 0.2886, 0.4709], ["O", 0.3689, 0.4626, 0.4333], ["O", 0.5558, 0.4453, 0.5014], ["Zr", 0.3607, 0.3106, 0.4825], ["O", 0.1593, 0.2465, 0.7966], ["Ba", 0.6619, 0.6159, 0.4337], ["O", 0.743, 0.7489, 0.608], ["O", 0.5903, 0.0363, 0.5027], ["O", 0.5638, 0.7917, 0.4457], ["O", 0.3327, 0.9366, 0.6526], ["O", 0.3366, 0.1462, 0.5239], ["Ba", 0.7639, 0.0227, 0.7515], ["O", 0.2277, 0.8086, 0.469], ["Ba", 0.6417, 0.512, 0.5815], ["Ba", 0.5884, 0.5845, 0.2307], ["Zr", 0.2237, 0.3242, 0.3852], ["Ba", 0.8838, 0.4047, 0.2428], ["O", 0.6931, 0.446, 0.2523], ["Ba", 0.3057, 0.0118, 0.4108], ["Ba", 0.8071, 0.0273, 0.2746], ["O", 0.8548, 0.5416, 0.6499], ["O", 0.0793, 0.8856, 0.3556], ["O", 0.7402, 0.2256, 0.3087], ["Ba", 0.7087, 0.0988, 0.8873], ["Zr", 0.4159, 0.7478, 0.7882], ["Zr", 0.7373, 0.3978, 0.8137], ["Ba", 0.1216, 0.4596, 0.843], ["Ba", 0.8955, 0.6942, 0.3049], ["O", 0.0728, 0.0585, 0.6093], ["O", 0.4077, 0.8974, 0.7459], ["O", 0.1078, 0.8263, 0.7301], ["O", 0.2493, 0.7539, 0.8391], ["O", 0.2411, 0.6249, 0.745], ["O", 0.3889, 0.5739, 0.8236], ["Ba", 0.2072, 0.4084, 0.2719], ["O", 0.5657, 0.9863, 0.2591], ["O", 0.2687, 0.984, 0.2197], ["O", 0.8236, 0.4519, 0.5483], ["O", 0.4364, 0.1219, 0.3123], ["Ba", 0.3178, 0.6194, 0.4803], ["Ba", 0.6752, 0.7444, 0.8375], ["O", 0.8015, 0.473, 0.4068], ["Ba", 0.2653, 0.5129, 0.6075], ["Ba", 0.9714, 0.6233, 0.4762], ["O", 0.0601, 0.4645, 0.4625], ["O", 0.6731, 0.5297, 0.8088], ["O", 0.1607, 0.1853, 0.4458], ["Ba", 0.1489, 0.6712, 0.3695], ["O", 0.4579, 0.5118, 0.6582], ["O", 0.0687, 0.5938, 0.2847], ["O", 0.1407, 0.6343, 0.6514], ["Ba", 0.5349, 0.1341, 0.6995], ["Ba", 0.6988, 0.8619, 0.533], ["O", 0.5754, 0.1077, 0.4013], ["O", 0.6784, 0.6462, 0.3404], ["O", 0.5697, 0.7549, 0.7513], ["Ba", 0.3209, 0.7876, 0.2489], ["Ba", 0.0156, 0.2632, 0.509], ["O", 0.8962, 0.1831, 0.8281], ["Ba", 0.3203, 0.2322, 0.6068], ["Ba", 0.5248, 0.1942, 0.2278], ["Ba", 0.1409, 0.082, 0.7293], ["O", 0.4439, 0.7404, 0.5723], ["Ba", 0.5844, 0.7822, 0.653], ["Ba", 0.316, 0.4434, 0.7315], ["O", 0.4435, 0.2631, 0.4264], ["O", 0.859, 0.9655, 0.8908], ["O", 0.3658, 0.3159, 0.2266], ["Ba", 0.9256, 0.9684, 0.3985], ["Ba", 0.0212, 0.7619, 0.8134], ["O", 0.8515, 0.8351, 0.2396], ["O", 0.1513, 0.2678, 0.891], ["O", 0.8443, 0.0843, 0.5775], ["Zr", 0.5571, 0.0398, 0.3279], ["H", 0.3282, 0.2868, 0.1953], ["H", 0.8967, 0.8489, 0.2095], ["H", 0.221, 0.9714, 0.1903], ["H", 0.9882, 0.2118, 0.1912], ["H", 0.1429, 0.2565, 0.925], ["H", 0.8717, 0.9488, 0.9235], ["H", 0.2852, 0.7733, 0.8709], ["H", 0.1744, 0.0208, 0.8913]]}, "structure_after_r2scan": {"lattice_angstrom": [[11.424, 0.0, 0.0], [-5.712, 9.894, 0.0], [0.0, 0.0, 28.13]], "sites_fractional": [["W", 0.1074, 0.5634, 0.0564], ["Se", 0.7748, 0.2313, 0.9984], ["Se", 0.7726, 0.2298, 0.1164], ["W", 0.2731, 0.8953, 0.056], ["Se", 0.9396, 0.562, 0.9971], ["Se", 0.9399, 0.5632, 0.1158], ["W", 0.1052, 0.0616, 0.0563], ["Se", 0.7721, 0.7293, 0.9971], ["Se", 0.7729, 0.7289, 0.1157], ["W", 0.2734, 0.3964, 0.0564], ["Se", 0.9399, 0.065, 0.998], ["Se", 0.9403, 0.0624, 0.1164], ["W", 0.4389, 0.7289, 0.0564], ["Se", 0.1062, 0.3961, 0.9974], ["Se", 0.1087, 0.3981, 0.1162], ["W", 0.4423, 0.2297, 0.0563], ["Se", 0.1058, 0.8956, 0.9967], ["Se", 0.1051, 0.8943, 0.1149], ["W", 0.6056, 0.562, 0.0564], ["Se", 0.2744, 0.2286, 0.9978], ["Se", 0.2731, 0.2278, 0.115], ["W", 0.7738, 0.8967, 0.0568], ["Se", 0.4393, 0.5623, 0.9969], ["Se", 0.4391, 0.5625, 0.1159], ["W", 0.6065, 0.0623, 0.0565], ["Se", 0.2731, 0.7289, 0.9967], ["Se", 0.2733, 0.7299, 0.1159], ["W", 0.7719, 0.3969, 0.0567], ["Se", 0.4405, 0.0623, 0.9968], ["Se", 0.4393, 0.0609, 0.1154], ["W", 0.9388, 0.7284, 0.056], ["Se", 0.6068, 0.3966, 0.9967], ["Se", 0.6063, 0.3971, 0.1161], ["W", 0.9411, 0.2305, 0.0576], ["Se", 0.6067, 0.8952, 0.9975], ["Se", 0.6061, 0.8954, 0.1161], ["O", 0.2076, 0.5174, 0.3577], ["Ba", 0.2006, 0.1208, 0.2946], ["O", 0.1217, 0.2997, 0.6735], ["Ba", 0.5891, 0.3996, 0.3432], ["O", 0.0529, 0.2245, 0.3446], ["O", 0.8696, 0.8429, 0.475], ["O", 0.9559, 0.9456, 0.7933], ["O", 0.3849, 0.888, 0.341], ["Zr", 0.2538, 0.798, 0.7008], ["O", 0.7586, 0.324, 0.7487], ["O", 0.6818, 0.9984, 0.3593], ["Ba", 0.7467, 0.2342, 0.5806], ["Ba", 0.4159, 0.3422, 0.8334], ["O", 0.07, 0.7647, 0.5649], ["O", 0.0208, 0.421, 0.594], ["O", 0.9777, 0.2662, 0.2197], ["Ba", 0.3549, 0.9355, 0.5481], ["Zr", 0.0417, 0.1029, 0.8361], ["Ba", 0.0602, 0.9982, 0.5303], ["O", 0.4301, 0.2377, 0.7523], ["O", 0.4123, 0.6717, 0.2594], ["Ba", 0.909, 0.3495, 0.3811], ["Zr", 0.6422, 0.0274, 0.4355], ["O", 0.8375, 0.1503, 0.4452], ["O", 0.5756, 0.2894, 0.627], ["Ba", 0.9768, 0.8271, 0.6485], ["Ba", 0.4256, 0.0369, 0.8103], ["O", 0.3419, 0.3664, 0.3308], ["O", 0.6306, 0.2289, 0.8526], ["Zr", 0.9882, 0.5778, 0.5935], ["Ba", 0.6504, 0.4706, 0.7026], ["O", 0.8982, 0.9853, 0.6869], ["Ba", 0.9818, 0.4239, 0.6959], ["O", 0.2772, 0.4024, 0.5359], ["O", 0.574, 0.9011, 0.8288], ["Zr", 0.9679, 0.1362, 0.6387], ["O", 0.9503, 0.5033, 0.8325], ["Ba", 0.4858, 0.7237, 0.35], ["O", 0.2036, 0.0344, 0.8538], ["O", 0.8089, 0.1683, 0.6645], ["Ba", 0.6536, 0.3253, 0.4694], ["O", 0.3746, 0.4988, 0.4319], ["O", 0.557, 0.4755, 0.5018], ["Zr", 0.3614, 0.3421, 0.4807], ["O", 0.1783, 0.2437, 0.7925], ["Ba", 0.6603, 0.6437, 0.4317], ["O", 0.7688, 0.7787, 0.6032], ["O", 0.5996, 0.0685, 0.5036], ["O", 0.5734, 0.8279, 0.4452], ["O", 0.3066, 0.9655, 0.6647], ["O", 0.3274, 0.1678, 0.5183], ["Ba", 0.7837, 0.0425, 0.7497], ["O", 0.2454, 0.8382, 0.4652], ["Ba", 0.6604, 0.5355, 0.5805], ["Ba", 0.5996, 0.6264, 0.2376], ["Zr", 0.2303, 0.3662, 0.3828], ["Ba", 0.8845, 0.433, 0.2444], ["O", 0.6937, 0.471, 0.2461], ["Ba", 0.31, 0.0483, 0.4127], ["Ba", 0.8139, 0.0642, 0.2778], ["O", 0.8622, 0.5507, 0.6472], ["O", 0.0864, 0.9271, 0.356], ["O", 0.7413, 0.2635, 0.3107], ["Ba", 0.7267, 0.0796, 0.8863], ["Zr", 0.4389, 0.745, 0.7828], ["Zr", 0.7604, 0.3876, 0.8131], ["Ba", 0.1426, 0.4515, 0.8363], ["Ba", 0.9051, 0.7303, 0.3082], ["O", 0.105, 0.0729, 0.6201], ["O", 0.442, 0.8996, 0.7381], ["O", 0.1283, 0.8229, 0.7422], ["O", 0.2801, 0.7556, 0.8355], ["O", 0.2655, 0.6282, 0.7402], ["O", 0.4109, 0.5715, 0.8171], ["Ba", 0.2129, 0.4472, 0.2693], ["O", 0.5715, 0.0261, 0.2591], ["O", 0.2599, 0.0234, 0.2138], ["O", 0.8423, 0.4815, 0.5431], ["O", 0.436, 0.1538, 0.3111], ["Ba", 0.3285, 0.6577, 0.4796], ["Ba", 0.7078, 0.7452, 0.8259], ["O", 0.805, 0.5184, 0.4051], ["Ba", 0.2852, 0.5425, 0.6073], ["Ba", 0.9807, 0.6701, 0.4749], ["O", 0.0725, 0.5115, 0.4529], ["O", 0.6926, 0.5164, 0.8061], ["O", 0.1648, 0.227, 0.4432], ["Ba", 0.1562, 0.7047, 0.3718], ["O", 0.4814, 0.5185, 0.6548], ["O", 0.0683, 0.6319, 0.284], ["O", 0.15, 0.6609, 0.65], ["Ba", 0.5514, 0.1361, 0.691], ["Ba", 0.7003, 0.8862, 0.532], ["O", 0.5751, 0.1392, 0.4016], ["O", 0.6684, 0.6688, 0.3299], ["O", 0.598, 0.7564, 0.7483], ["Ba", 0.3191, 0.8281, 0.2507], ["Ba", 0.0294, 0.3127, 0.5052], ["O", 0.9161, 0.1768, 0.8289], ["Ba", 0.3432, 0.2568, 0.6038], ["Ba", 0.5176, 0.2249, 0.227], ["Ba", 0.1697, 0.0749, 0.7236], ["O", 0.457, 0.7782, 0.5757], ["Ba", 0.6102, 0.7972, 0.6541], ["Ba", 0.3261, 0.4388, 0.7257], ["O", 0.4512, 0.3025, 0.4245], ["O", 0.887, 0.9518, 0.8886], ["O", 0.3721, 0.3617, 0.2227], ["Ba", 0.9396, 0.014, 0.4015], ["Ba", 0.0456, 0.7614, 0.8231], ["O", 0.8772, 0.883, 0.2421], ["O", 0.1726, 0.2649, 0.889], ["O", 0.8987, 0.1075, 0.5708], ["Zr", 0.5586, 0.0744, 0.328], ["H", 0.3177, 0.3156, 0.1954], ["H", 0.9262, 0.8984, 0.2127], ["H", 0.1733, 0.9793, 0.1981], ["H", 0.9993, 0.221, 0.1953], ["H", 0.1672, 0.2539, 0.9229], ["H", 0.906, 0.9402, 0.9209], ["H", 0.3307, 0.775, 0.8647], ["H", 0.2174, 0.0472, 0.8877]]}, "definitions": "The barrier for holes is the channel's valence edge less the insulator's, and that for electrons is the insulator's conduction edge less the channel's. By our own rule, the glass's valence edge passes over one filled level for every 20 anions, which in oxides usually puts it 0.2 to 0.7 eV under the highest, and with nitrogen can put it further. Its conduction edge passes over up to as many empty levels that are spread over fewer than ten atoms.", "run_times": ["r²SCAN and HSE06 on the channel in our DFT code, 2 runs (3 to 12 atoms): 24 to 45 s each on 16 vCPUs (AMD EPYC, Intel Xeon).", "melt, quench and vibrations of the glass with PET-MAD, 6 runs (88 atoms): 732 to 1,873 s each on 4 vCPUs (AMD EPYC, Intel Xeon).", "r²SCAN relaxation of the glass in our DFT code, 6 runs (88 atoms): 224 to 3,549 s each on 16 vCPUs (AMD EPYC, Intel Xeon).", "levels of the glass in our DFT code, once with HSE06 and twice with dielectric-dependent PBE0, 6 runs (88 atoms): 292 to 3,812 s each on 16 vCPUs (AMD EPYC, Intel Xeon).", "melt and quench of the film with PET-MAD, 16 runs (122 atoms): 1,256 to 3,727 s each on 4 vCPUs (AMD EPYC).", "relaxation of the sheet on the film with PET-MAD and D3, 16 runs (158 atoms): 261 to 761 s each on 4 vCPUs (AMD EPYC, Intel Xeon).", "r²SCAN+rVV10 relaxation of the stack in our DFT code, 16 runs (158 atoms): 106 to 368 s each on 16 vCPUs (AMD EPYC, Intel Xeon)."]}